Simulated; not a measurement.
{"formula": "V3W3Cr2", "space_group": "Immm", "property": "Bader charges", "method": {"name": "r²SCAN, with Bader's analysis of the density", "program": "our DFT code", "known_error": "In our tests on over 100 crystals, our DFT code's and VASP's mean charges of an element differed by 0.01 e in the median, and by about 0.3 e at most, in perchlorates, where our DFT code's match a calculation with all the electrons."}, "notes": ["Sites are numbered by element in the order of the structure's list, and are given only where an element's atoms differ by 0.05 e or more.", "A Bader charge is not an oxidation state: in a salt it's usually smaller, and in an alloy it also counts how the atoms share the space.", "Our own script averages the atoms' charges, and gives any maximum of the density on a bond between two like atoms of a non-metal or metalloid to those atoms.", "Electrons between the atoms, as in an electride, count as an atom's unless the density has a maximum there.", "The values leave out spin–orbit coupling.", "The remaining notes are on the crystal's structure and ground state.", "r²SCAN puts the magnetic metals Cr, Fe and Co too low in energy beside many of their compounds, so one that has been made can seem unstable, most of all where that element is among its competing phases."], "caution": "The crystal's structure or ground state is in some doubt; see the notes after the results.", "structure": {"cell": {"a": 4.242, "b": 4.297, "c": 12.145}, "sites": [["V", "2a", 0, 0, 0], ["V", "4j", 0.5, 0, 0.3718], ["W", "2c", 0.5, 0.5, 0], ["W", "4j", 0.5, 0, 0.1299], ["Cr", "4i", 0, 0, 0.2491]], "relaxed_in": "r²SCAN", "starting_structure": "a calculated one from the Alexandria database"}, "values": {"mean_charges_e": {"V": 0.7, "W": -0.71, "Cr": 0.01}, "charges_of_unlike_sites_e": {"W1": -0.75, "W2": -0.68}, "mean_basin_volumes_Å3": {"V": 10.6, "W": 18.2, "Cr": 12.1}}, "ground_state": {"method": "r²SCAN", "program": "our DFT code", "energy_above_hull_meV_per_atom": 65, "magnetic_order": "antiferromagnetic", "kind_of_order_is_decided_in_this_method": false}, "notes_on_the_results": {"notes": ["The remaining notes are on the crystal's structure and ground state.", "The magnetic order is undecided, since the lowest states are too close to rank with confidence. DFT often gives a metal weak moments that the real one lacks, so this one's may not be real."]}, "run_times": {"this_property": ["Our DFT code, r²SCAN single point with Bader charges (16 atoms, 384 k-points, spin-polarised): 77 s on 16 vCPUs (AMD EPYC)."]}}